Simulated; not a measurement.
{"formula": "Ba3NiO5", "space_group": "I4/mcm", "property": "orbital make-up of the electronic states", "method": {"name": "r²SCAN+U (U = 2.4 eV on Ni), with Löwdin's projections of the states", "program": "our DFT code", "known_error": "In our tests on eleven compounds of Cr to Ni, VASP's U, which acts on other orbitals than our DFT code's, gave the d states 1 to 9 points more of the valence edge, in one made the lowest empty state another band's, and moved the d states' centre up by up to 0.4 eV and the anion's p down by up to 0.6 in the five where those were compared, while another choice of orbitals often changes a share by 10 to 60% of itself."}, "notes": ["Our DFT code projects the states on free atoms' orbitals, made orthogonal by Löwdin's method, and our own script averages over energy, so counts and shares are approximate.", "A shell's centre is the mean energy of the middle 80% of its filled states, over all its element's atoms, and its marks are the means around their 10% and 90% points. Its count includes its share of the bonds, so a formally empty shell has one too.", "What a shell has below the lowest energy that is counted, as in the 2s bands of N, O and F, is left out, so its count can be short.", "Energies are from the Fermi level, and states are counted down to −12 eV, or −17 for Ba 5p. A shell may have gaps between its marks, so its centre is a mean and needn't be a level. Weight in a distant band can pull a mark far out, and the centre too.", "The U lowers the filled states of the shell that it acts on and raises the empty ones, so these figures depend on its size.", "Densities of states are of both spins, and are converged to about 5%, except beside narrow peaks and in dips. Those at the Fermi level are averaged over about 0.1 eV, so beside a steep edge they take in its tail.", "The rest of the states lies in shells that aren't named, such as most elements' outer s, or in no orbital, as between the atoms. Most metals' empty p shells aren't projected on, so their neighbours' counts and shares take in part of that weight.", "The empty d shell of Ba is projected on for the shares, and not for the counts.", "The d shell of Ba is wide enough to take in part of the neighbours' states, so its weight at the Fermi level can be too high.", "These states are calculated without spin–orbit coupling, which would split Ba 5p.", "The remaining notes are on the crystal's structure and ground state.", "r²SCAN+U can choose the wrong magnetic order, or give one to a crystal that really has none."], "caution": "The crystal's structure or ground state is in some doubt; see the notes after the results.", "values": {"filled_shells": {"Ba 5p": {"electrons_per_atom": 5.9, "centre_eV": -11.05, "lower_mark_eV": -11.6, "upper_mark_eV": -10.0}, "Ni 3d": {"electrons_per_atom": 7.9, "centre_eV": -4.43, "lower_mark_eV": -6.2, "upper_mark_eV": -1.0}, "O 2p": {"electrons_per_atom": 5.2, "centre_eV": -1.85, "lower_mark_eV": -4.2, "upper_mark_eV": -0.5}}, "states_at_the_fermi_level_per_eV_per_atom": 0.32, "mean_states_per_eV_per_atom_in_ranges_from_the_fermi_level": {"−1.5 to 0 eV": 0.99, "−0.3 to 0 eV": 0.34, "0 to 0.3 eV": 0.36, "0 to 1.5 eV": 0.074}, "shares_at_the_fermi_level_percent": {"O 2p": 69, "Ni 3d": 22, "Ba 5d": 5, "the rest": 4}, "states_at_the_fermi_level_per_eV_per_atom_of_its_element": {"Ba 5d": 0.046, "Ni 3d": 0.62, "O 2p": 0.39}}, "structure": {"cell": {"a": 7.257, "c": 11.617}, "sites": [["Ba", "4a", 0, 0, 0.25], ["Ba", "8h", 0.1741, 0.6741, 0], ["Ni", "4b", 0, 0.5, 0.25], ["O", "4c", 0, 0, 0], ["O", "16l", 0.1395, 0.6395, 0.3463]], "relaxed_in": "r²SCAN+U (U = 2.4 eV on Ni)", "starting_structure": "a calculated one from the Alexandria database"}, "ground_state": {"method": "r²SCAN+U", "program": "our DFT code", "energy_above_hull_meV_per_atom": 68, "magnetic_order": "ferromagnetic"}, "notes_on_the_results": {"notes": ["Within 1.5 eV of the Fermi level the density of states, per eV and atom and averaged over about 0.1 eV, is highest (1.49) at −0.55 eV. It stays above half of that from −1.68 to −0.33 eV, which reaches beyond those 1.5 eV. Unaveraged, it is under 0.002, as in a gap or a very light band, from about +0.32 to +1.57 eV.", "The remaining notes are on the crystal's structure and ground state.", "A distortion to a lower symmetry strains the crystal by up to 0.6% and shifts atoms by up to 0.01 Å, which is averaged out in the structure that is given.", "The electrons with a U may settle in several states, and this is the lowest that a search found in this cell.", "The crystal comes out as a metal with its U, which suits insulators: a U favours moments, and an order of charges or orbitals that would open a gap can be missed."]}, "run_times": {"this_property": ["Our DFT code, r²SCAN+U single point with density of states, 2 runs (18 atoms, 6×6×6 k-mesh, 12×12×12 k-mesh for the density of states, spin-polarised): 2.4 to 2.9 min each on 16 vCPUs (AMD EPYC).", "Of these, the runs added for the analysis of the shells (methods run: r²SCAN+U) used 38 vCPU-minutes.", "Of these, the runs added for the analysis of the Fermi level (methods run: r²SCAN+U) used 46 vCPU-minutes.", "A calculation may also rest on runs that weren't added for it."]}}